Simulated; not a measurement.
{"series": "exchange with a surface group, as the face changes (reaction: SnCl₄(g) + H* → SnCl₃* + HCl(g); crystal: Ge; cover of the other sites: H; at a surface Ge atom)", "what_changes": "the face", "about": "These values are gathered from the members' own records, and the series may have further members that aren't given here. A pair of members is compared in the methods that have both. The methods disagree on it if two put it in opposite orders, each by more than any stated margin, and it's otherwise too close to tell if one is within that margin. Signs are counted likewise. A percentage is null where the mean size is within the margin. Agreement between methods doesn't show that they're right.", "quantities": [{"quantity": "the barrier from the lowest earlier minimum on the surface to the saddle, in eV", "methods_and_checks": [{"for": ["(001)-2×1"], "about": "Plane-wave PAW DFT on slabs in the DFT code, with no zero-point terms. A learned potential proposed the structures, r²SCAN+rVV10 converged them, and any other method is a single point on those. This sort of step hasn't been checked against measurements. Where 17 of our saddles' energies from the gas were set against experiments, mostly for small molecules on silicon and metals, r²SCAN+rVV10 was off by 0.38 eV on average (70% of their mean size), and too low in 16. On the same structures the error was 0.30 eV (55%) in rev-vdW-DF2, 0.28 eV (51%) in RPBE. RPBE has no dispersion term, so can put a state that dispersion binds, as it does a large adsorbed molecule, far too high. The methods' agreement is therefore also counted without it."}, {"for": ["(110)", "(111)"], "about": "Plane-wave PAW DFT on slabs in the DFT code, with no zero-point terms. A learned potential proposed the structures, r²SCAN+rVV10 converged them, and any other method is a single point on those. This sort of step hasn't been checked against measurements. Where 17 of our saddles' energies from the gas were set against experiments, mostly for small molecules on silicon and metals, r²SCAN+rVV10 was off by 0.38 eV on average (70% of their mean size), and too low in 16. On the same structures the error was 0.30 eV (55%) in rev-vdW-DF2, 0.28 eV (51%) in RPBE. RPBE has no dispersion term, so can put a state that dispersion binds, as it does a large adsorbed molecule, far too high. The methods' agreement is therefore also counted without it. A value “on a cluster” is a hybrid's on the slab, corrected to the named method on a cluster that is cut from it, and so isn't independent of that hybrid's."}], "members": [{"member": "(001)-2×1", "note": "No path was found."}, {"member": "(110)", "r²SCAN+rVV10": 1.49, "HSE06-D3(BJ)": 1.54, "rev-vdW-DF2": 1.36, "RPBE": 1.86, "ωB97M-V on a cluster": 1.89}, {"member": "(111)", "note": "Its own record lists a doubt.", "r²SCAN+rVV10": 1.49, "HSE06-D3(BJ)": 1.53, "rev-vdW-DF2": 1.33, "RPBE": 1.75, "ωB97M-V on a cluster": 1.87}], "agreement": {"margin": 0.03, "all methods but RPBE and ωB97M-V on a cluster": {"on_each_member's_sign": {"agree": 2, "disagree": 0}, "on_each_pair's_order": {"agree": 0, "disagree": 0, "too_close_to_tell": 1}}, "all methods": {"on_each_member's_sign": {"agree": 2, "disagree": 0}, "on_each_pair's_order": {"agree": 0, "disagree": 0, "too_close_to_tell": 1}}, "HSE06-D3(BJ) against r²SCAN+rVV10": {"on_each_member's_sign": {"agree": 2, "disagree": 0}, "on_each_pair's_order": {"agree": 0, "disagree": 0, "too_close_to_tell": 1}, "mean_difference": 0.045, "mean_absolute_difference_as_percent_of_the_mean_size": 3.0, "mean_absolute_difference_in_changes_between_members_as_percent_of_their_mean_size": null}, "rev-vdW-DF2 against r²SCAN+rVV10": {"on_each_member's_sign": {"agree": 2, "disagree": 0}, "on_each_pair's_order": {"agree": 0, "disagree": 0, "too_close_to_tell": 1}, "mean_difference": -0.145, "mean_absolute_difference_as_percent_of_the_mean_size": 9.7, "mean_absolute_difference_in_changes_between_members_as_percent_of_their_mean_size": null}, "RPBE against r²SCAN+rVV10": {"on_each_member's_sign": {"agree": 2, "disagree": 0}, "on_each_pair's_order": {"agree": 0, "disagree": 0, "too_close_to_tell": 1}, "mean_difference": 0.315, "mean_absolute_difference_as_percent_of_the_mean_size": 21.1, "mean_absolute_difference_in_changes_between_members_as_percent_of_their_mean_size": null}, "ωB97M-V on a cluster against r²SCAN+rVV10": {"on_each_member's_sign": {"agree": 2, "disagree": 0}, "on_each_pair's_order": {"agree": 0, "disagree": 0, "too_close_to_tell": 1}, "mean_difference": 0.39, "mean_absolute_difference_as_percent_of_the_mean_size": 26.2, "mean_absolute_difference_in_changes_between_members_as_percent_of_their_mean_size": null}}}, {"quantity": "the largest rise on the whole way from the reactants to the products, any desorption included, in eV", "methods_and_checks": [{"for": ["(001)-2×1"], "about": "Plane-wave PAW DFT on slabs in the DFT code, with no zero-point terms. A learned potential proposed the structures, r²SCAN+rVV10 converged them, and any other method is a single point on those. This sort of step hasn't been checked against measurements. Where 17 of our saddles' energies from the gas were set against experiments, mostly for small molecules on silicon and metals, r²SCAN+rVV10 was off by 0.38 eV on average (70% of their mean size), and too low in 16. On the same structures the error was 0.30 eV (55%) in rev-vdW-DF2, 0.28 eV (51%) in RPBE. RPBE has no dispersion term, so can put a state that dispersion binds, as it does a large adsorbed molecule, far too high. The methods' agreement is therefore also counted without it."}, {"for": ["(110)", "(111)"], "about": "Plane-wave PAW DFT on slabs in the DFT code, with no zero-point terms. A learned potential proposed the structures, r²SCAN+rVV10 converged them, and any other method is a single point on those. This sort of step hasn't been checked against measurements. Where 17 of our saddles' energies from the gas were set against experiments, mostly for small molecules on silicon and metals, r²SCAN+rVV10 was off by 0.38 eV on average (70% of their mean size), and too low in 16. On the same structures the error was 0.30 eV (55%) in rev-vdW-DF2, 0.28 eV (51%) in RPBE. RPBE has no dispersion term, so can put a state that dispersion binds, as it does a large adsorbed molecule, far too high. The methods' agreement is therefore also counted without it. A value “on a cluster” is a hybrid's on the slab, corrected to the named method on a cluster that is cut from it, and so isn't independent of that hybrid's."}], "members": [{"member": "(001)-2×1", "note": "No path was found."}, {"member": "(110)", "r²SCAN+rVV10": 1.49, "HSE06-D3(BJ)": 1.54, "rev-vdW-DF2": 1.36, "RPBE": 2.06, "ωB97M-V on a cluster": 1.89}, {"member": "(111)", "note": "Its own record lists a doubt.", "r²SCAN+rVV10": 1.49, "HSE06-D3(BJ)": 1.53, "rev-vdW-DF2": 1.33, "RPBE": 1.97, "ωB97M-V on a cluster": 1.87}], "agreement": {"margin": 0.03, "all methods but RPBE and ωB97M-V on a cluster": {"on_each_member's_sign": {"agree": 2, "disagree": 0}, "on_each_pair's_order": {"agree": 0, "disagree": 0, "too_close_to_tell": 1}}, "all methods": {"on_each_member's_sign": {"agree": 2, "disagree": 0}, "on_each_pair's_order": {"agree": 0, "disagree": 0, "too_close_to_tell": 1}}, "HSE06-D3(BJ) against r²SCAN+rVV10": {"on_each_member's_sign": {"agree": 2, "disagree": 0}, "on_each_pair's_order": {"agree": 0, "disagree": 0, "too_close_to_tell": 1}, "mean_difference": 0.045, "mean_absolute_difference_as_percent_of_the_mean_size": 3.0, "mean_absolute_difference_in_changes_between_members_as_percent_of_their_mean_size": null}, "rev-vdW-DF2 against r²SCAN+rVV10": {"on_each_member's_sign": {"agree": 2, "disagree": 0}, "on_each_pair's_order": {"agree": 0, "disagree": 0, "too_close_to_tell": 1}, "mean_difference": -0.145, "mean_absolute_difference_as_percent_of_the_mean_size": 9.7, "mean_absolute_difference_in_changes_between_members_as_percent_of_their_mean_size": null}, "RPBE against r²SCAN+rVV10": {"on_each_member's_sign": {"agree": 2, "disagree": 0}, "on_each_pair's_order": {"agree": 0, "disagree": 0, "too_close_to_tell": 1}, "mean_difference": 0.525, "mean_absolute_difference_as_percent_of_the_mean_size": 35.2, "mean_absolute_difference_in_changes_between_members_as_percent_of_their_mean_size": null}, "ωB97M-V on a cluster against r²SCAN+rVV10": {"on_each_member's_sign": {"agree": 2, "disagree": 0}, "on_each_pair's_order": {"agree": 0, "disagree": 0, "too_close_to_tell": 1}, "mean_difference": 0.39, "mean_absolute_difference_as_percent_of_the_mean_size": 26.2, "mean_absolute_difference_in_changes_between_members_as_percent_of_their_mean_size": null}}}, {"quantity": "the saddle's energy from the gas, in eV", "methods_and_checks": [{"for": ["(001)-2×1"], "about": "Plane-wave PAW DFT on slabs in the DFT code, with no zero-point terms. A learned potential proposed the structures, r²SCAN+rVV10 converged them, and any other method is a single point on those. This sort of step hasn't been checked against measurements. Where 17 of our saddles' energies from the gas were set against experiments, mostly for small molecules on silicon and metals, r²SCAN+rVV10 was off by 0.38 eV on average (70% of their mean size), and too low in 16. On the same structures the error was 0.30 eV (55%) in rev-vdW-DF2, 0.28 eV (51%) in RPBE. RPBE has no dispersion term, so can put a state that dispersion binds, as it does a large adsorbed molecule, far too high. The methods' agreement is therefore also counted without it."}, {"for": ["(110)", "(111)"], "about": "Plane-wave PAW DFT on slabs in the DFT code, with no zero-point terms. A learned potential proposed the structures, r²SCAN+rVV10 converged them, and any other method is a single point on those. This sort of step hasn't been checked against measurements. Where 17 of our saddles' energies from the gas were set against experiments, mostly for small molecules on silicon and metals, r²SCAN+rVV10 was off by 0.38 eV on average (70% of their mean size), and too low in 16. On the same structures the error was 0.30 eV (55%) in rev-vdW-DF2, 0.28 eV (51%) in RPBE. RPBE has no dispersion term, so can put a state that dispersion binds, as it does a large adsorbed molecule, far too high. The methods' agreement is therefore also counted without it. A value “on a cluster” is a hybrid's on the slab, corrected to the named method on a cluster that is cut from it, and so isn't independent of that hybrid's."}], "members": [{"member": "(001)-2×1", "note": "No path was found."}, {"member": "(110)", "r²SCAN+rVV10": 1.15, "HSE06-D3(BJ)": 1.05, "rev-vdW-DF2": 1.04, "RPBE": 2.06, "ωB97M-V on a cluster": 1.43}, {"member": "(111)", "note": "Its own record lists a doubt.", "r²SCAN+rVV10": 1.16, "HSE06-D3(BJ)": 1.02, "rev-vdW-DF2": 1.0, "RPBE": 1.97, "ωB97M-V on a cluster": 1.39}], "agreement": {"margin": 0.03, "all methods but RPBE and ωB97M-V on a cluster": {"on_each_member's_sign": {"agree": 2, "disagree": 0}, "on_each_pair's_order": {"agree": 0, "disagree": 0, "too_close_to_tell": 1}}, "all methods": {"on_each_member's_sign": {"agree": 2, "disagree": 0}, "on_each_pair's_order": {"agree": 0, "disagree": 0, "too_close_to_tell": 1}}, "HSE06-D3(BJ) against r²SCAN+rVV10": {"on_each_member's_sign": {"agree": 2, "disagree": 0}, "on_each_pair's_order": {"agree": 0, "disagree": 0, "too_close_to_tell": 1}, "mean_difference": -0.12, "mean_absolute_difference_as_percent_of_the_mean_size": 10.4, "mean_absolute_difference_in_changes_between_members_as_percent_of_their_mean_size": null}, "rev-vdW-DF2 against r²SCAN+rVV10": {"on_each_member's_sign": {"agree": 2, "disagree": 0}, "on_each_pair's_order": {"agree": 0, "disagree": 0, "too_close_to_tell": 1}, "mean_difference": -0.135, "mean_absolute_difference_as_percent_of_the_mean_size": 11.7, "mean_absolute_difference_in_changes_between_members_as_percent_of_their_mean_size": null}, "RPBE against r²SCAN+rVV10": {"on_each_member's_sign": {"agree": 2, "disagree": 0}, "on_each_pair's_order": {"agree": 0, "disagree": 0, "too_close_to_tell": 1}, "mean_difference": 0.86, "mean_absolute_difference_as_percent_of_the_mean_size": 74.5, "mean_absolute_difference_in_changes_between_members_as_percent_of_their_mean_size": null}, "ωB97M-V on a cluster against r²SCAN+rVV10": {"on_each_member's_sign": {"agree": 2, "disagree": 0}, "on_each_pair's_order": {"agree": 0, "disagree": 0, "too_close_to_tell": 1}, "mean_difference": 0.255, "mean_absolute_difference_as_percent_of_the_mean_size": 22.1, "mean_absolute_difference_in_changes_between_members_as_percent_of_their_mean_size": null}}}, {"quantity": "the adsorption energy, in eV", "methods_and_checks": [{"for": ["(001)-2×1"], "about": "Plane-wave PAW DFT on slabs in the DFT code, with no zero-point terms. A learned potential proposed the structures, r²SCAN+rVV10 converged them, and any other method is a single point on those. This sort of step hasn't been checked against measurements. Where 17 of our saddles' energies from the gas were set against experiments, mostly for small molecules on silicon and metals, r²SCAN+rVV10 was off by 0.38 eV on average (70% of their mean size), and too low in 16. On the same structures the error was 0.30 eV (55%) in rev-vdW-DF2, 0.28 eV (51%) in RPBE. RPBE has no dispersion term, so can put a state that dispersion binds, as it does a large adsorbed molecule, far too high. The methods' agreement is therefore also counted without it."}, {"for": ["(110)", "(111)"], "about": "Plane-wave PAW DFT on slabs in the DFT code, with no zero-point terms. A learned potential proposed the structures, r²SCAN+rVV10 converged them, and any other method is a single point on those. This sort of step hasn't been checked against measurements. Where 17 of our saddles' energies from the gas were set against experiments, mostly for small molecules on silicon and metals, r²SCAN+rVV10 was off by 0.38 eV on average (70% of their mean size), and too low in 16. On the same structures the error was 0.30 eV (55%) in rev-vdW-DF2, 0.28 eV (51%) in RPBE. RPBE has no dispersion term, so can put a state that dispersion binds, as it does a large adsorbed molecule, far too high. The methods' agreement is therefore also counted without it. A value “on a cluster” is a hybrid's on the slab, corrected to the named method on a cluster that is cut from it, and so isn't independent of that hybrid's."}], "members": [{"member": "(001)-2×1", "r²SCAN+rVV10": -0.45, "HSE06-D3(BJ)": -0.64, "rev-vdW-DF2": -0.38, "RPBE": 0.47}, {"member": "(110)", "r²SCAN+rVV10": -0.34, "HSE06-D3(BJ)": -0.5, "rev-vdW-DF2": -0.32, "RPBE": 0.2, "ωB97M-V on a cluster": -0.46}, {"member": "(111)", "note": "Its own record lists a doubt.", "r²SCAN+rVV10": -0.34, "HSE06-D3(BJ)": -0.52, "rev-vdW-DF2": -0.32, "RPBE": 0.22, "ωB97M-V on a cluster": -0.48}], "agreement": {"margin": 0.03, "all methods but RPBE and ωB97M-V on a cluster": {"on_each_member's_sign": {"agree": 3, "disagree": 0}, "on_each_pair's_order": {"agree": 2, "disagree": 0, "too_close_to_tell": 1}}, "all methods": {"on_each_member's_sign": {"agree": 0, "disagree": 3}, "on_each_pair's_order": {"agree": 0, "disagree": 2, "too_close_to_tell": 1}}, "HSE06-D3(BJ) against r²SCAN+rVV10": {"on_each_member's_sign": {"agree": 3, "disagree": 0}, "on_each_pair's_order": {"agree": 2, "disagree": 0, "too_close_to_tell": 1}, "mean_difference": -0.177, "mean_absolute_difference_as_percent_of_the_mean_size": 46.9, "mean_absolute_difference_in_changes_between_members_as_percent_of_their_mean_size": 27.3}, "rev-vdW-DF2 against r²SCAN+rVV10": {"on_each_member's_sign": {"agree": 3, "disagree": 0}, "on_each_pair's_order": {"agree": 2, "disagree": 0, "too_close_to_tell": 1}, "mean_difference": 0.0367, "mean_absolute_difference_as_percent_of_the_mean_size": 9.7, "mean_absolute_difference_in_changes_between_members_as_percent_of_their_mean_size": 45.5}, "RPBE against r²SCAN+rVV10": {"on_each_member's_sign": {"agree": 0, "disagree": 3}, "on_each_pair's_order": {"agree": 0, "disagree": 2, "too_close_to_tell": 1}, "mean_difference": 0.673, "mean_absolute_difference_as_percent_of_the_mean_size": 178.8, "mean_absolute_difference_in_changes_between_members_as_percent_of_their_mean_size": 345.5}, "ωB97M-V on a cluster against r²SCAN+rVV10": {"on_each_member's_sign": {"agree": 2, "disagree": 0}, "on_each_pair's_order": {"agree": 0, "disagree": 0, "too_close_to_tell": 1}, "mean_difference": -0.13, "mean_absolute_difference_as_percent_of_the_mean_size": 38.2, "mean_absolute_difference_in_changes_between_members_as_percent_of_their_mean_size": null}}}, {"quantity": "the reaction energy, in eV", "methods_and_checks": [{"for": ["(001)-2×1"], "about": "Plane-wave PAW DFT on slabs in the DFT code, with no zero-point terms. A learned potential proposed the structures, r²SCAN+rVV10 converged them, and any other method is a single point on those. This sort of step hasn't been checked against measurements. Where 17 of our saddles' energies from the gas were set against experiments, mostly for small molecules on silicon and metals, r²SCAN+rVV10 was off by 0.38 eV on average (70% of their mean size), and too low in 16. On the same structures the error was 0.30 eV (55%) in rev-vdW-DF2, 0.28 eV (51%) in RPBE. RPBE has no dispersion term, so can put a state that dispersion binds, as it does a large adsorbed molecule, far too high. The methods' agreement is therefore also counted without it."}, {"for": ["(110)", "(111)"], "about": "Plane-wave PAW DFT on slabs in the DFT code, with no zero-point terms. A learned potential proposed the structures, r²SCAN+rVV10 converged them, and any other method is a single point on those. This sort of step hasn't been checked against measurements. Where 17 of our saddles' energies from the gas were set against experiments, mostly for small molecules on silicon and metals, r²SCAN+rVV10 was off by 0.38 eV on average (70% of their mean size), and too low in 16. On the same structures the error was 0.30 eV (55%) in rev-vdW-DF2, 0.28 eV (51%) in RPBE. RPBE has no dispersion term, so can put a state that dispersion binds, as it does a large adsorbed molecule, far too high. The methods' agreement is therefore also counted without it. A value “on a cluster” is a hybrid's on the slab, corrected to the named method on a cluster that is cut from it, and so isn't independent of that hybrid's."}], "members": [{"member": "(001)-2×1", "r²SCAN+rVV10": -0.56, "HSE06-D3(BJ)": -0.86, "rev-vdW-DF2": -0.65, "RPBE": -0.06, "ωB97M-V": -0.61}, {"member": "(110)", "r²SCAN+rVV10": -0.37, "HSE06-D3(BJ)": -0.63, "rev-vdW-DF2": -0.46, "RPBE": 0.11}, {"member": "(111)", "note": "Its own record lists a doubt.", "r²SCAN+rVV10": -0.44, "HSE06-D3(BJ)": -0.76, "rev-vdW-DF2": -0.55, "RPBE": -0.02, "ωB97M-V on a cluster": -0.62}], "agreement": {"margin": 0.03, "all methods but RPBE and ωB97M-V on a cluster": {"on_each_member's_sign": {"agree": 3, "disagree": 0}, "on_each_pair's_order": {"agree": 3, "disagree": 0}}, "all methods": {"on_each_member's_sign": {"agree": 1, "disagree": 1, "too_close_to_tell": 1}, "on_each_pair's_order": {"agree": 3, "disagree": 0}}, "HSE06-D3(BJ) against r²SCAN+rVV10": {"on_each_member's_sign": {"agree": 3, "disagree": 0}, "on_each_pair's_order": {"agree": 3, "disagree": 0}, "mean_difference": -0.293, "mean_absolute_difference_as_percent_of_the_mean_size": 64.2, "mean_absolute_difference_in_changes_between_members_as_percent_of_their_mean_size": 31.6}, "rev-vdW-DF2 against r²SCAN+rVV10": {"on_each_member's_sign": {"agree": 3, "disagree": 0}, "on_each_pair's_order": {"agree": 3, "disagree": 0}, "mean_difference": -0.0967, "mean_absolute_difference_as_percent_of_the_mean_size": 21.2, "mean_absolute_difference_in_changes_between_members_as_percent_of_their_mean_size": 10.5}, "RPBE against r²SCAN+rVV10": {"on_each_member's_sign": {"agree": 1, "disagree": 1, "too_close_to_tell": 1}, "on_each_pair's_order": {"agree": 3, "disagree": 0}, "mean_difference": 0.467, "mean_absolute_difference_as_percent_of_the_mean_size": 102.2, "mean_absolute_difference_in_changes_between_members_as_percent_of_their_mean_size": 42.1}}}]}